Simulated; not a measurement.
{"formula": "Ti8Al", "space_group": "I4/mmm", "property": "surface energy and work function", "of": {"face": "(1 1 0)", "termination": "3 Ti, with Ti2Al at 2.07 Å beneath it as cut"}, "method": {"name": "r²SCAN on a slab", "program": "dft", "known_error": "In our r²SCAN tests on four faces of Fe and Ni, work functions were 0.25 to 1.0 eV too low, and Fe's mean surface energy matched measurement; other magnets' are untested."}, "notes": ["The surface stress is rough: in our test on one face of a metal, it went from 0.8 to 1.9 N/m with the mesh and the thickness.", "The moments are sizes, for each element's outermost atoms, however deep those lie. Each is within a sphere whose radius is about 0.4 of its atom's shortest bond, so a change in that bond at the face changes the value by that alone.", "The cut breaks 48.4 Ti–Ti (2.87 to 2.93 Å) bonds per nm², for the two new faces together.", "The slab is bare and stoichiometric. A learned potential (PET-OMat) chose its cut and starting positions, from which r²SCAN relaxed it. A reconstruction may have been missed, and no other thickness was tried."], "caution": "Some of these results are doubtful; see the notes after them.", "structure": {"cell": {"a": 8.779, "c": 3.995}, "sites": [["Ti", "8h", 0.3337, 0.3337, 0], ["Ti", "8i", 0.334, 0, 0], ["Al", "2a", 0, 0, 0]], "relaxed_in": "r²SCAN", "starting_structure": "a calculated one from the Alexandria database", "slab": {"atoms": 18, "thickness_A": 12.4, "surface_cell": {"a": 4.0, "b": 6.52, "gamma": 72.2}}}, "values": {"surface_energy_J_per_m2": 1.87, "work_function_eV": 4.07, "tensile_surface_stress_averaged_over_directions_N_per_m": 1.8, "outer_atoms_move_out_from_slab_middle_A": {"Ti": -0.11}, "moment_within_spheres_of_topmost_atoms_μB": {"Ti": 0.68}, "their_moment_within_spheres_in_the_crystal_μB": {"Ti": {"least": 0, "greatest": 0.4}}}, "ground_state": {"method": "r²SCAN", "program": "dft", "energy_above_hull_meV_per_atom": 54, "magnetic_order": "antiferromagnetic", "kind_of_order_is_decided_in_this_method": false}, "notes_on_the_results": {"notes": ["Those differ slightly, which adds to the error of any difference between the runs, and can by itself fail a check.", "The slab was started in the crystal's magnetic order, and no other was tried, but the spins of some Ti atoms near a face turned over.", "The remaining notes are on the crystal's structure and ground state.", "The magnetic order is undecided, since the lowest states are too close to rank with confidence. DFT often gives a metal weak moments that the real one lacks, so this one's may not be real."]}, "run_times": {"this_property": ["The learned potential PET-OMat, first guess at the structure, which DFT may not use (9 atoms): 11 s on 4 vCPUs (AMD EPYC).", "The learned potential PET-OMat, screening and relaxations of candidate slabs, 4 runs (at most 96 atoms): from 46 s (1 face) to 3.6 min (13 faces) on 16 vCPUs (AMD EPYC), summing to 6.2 min.", "r²SCAN relaxation in a fixed cell, 3 runs (spin-polarised, cell with vacuum): from 74 s (18 atoms, 60 k-points, 5 steps) to 10 min (54 atoms, 20 k-points, 7 steps) on 16 vCPUs (AMD EPYC), summing to 13 min.", "r²SCAN single point, 8 runs (spin-polarised): from 79 s (18 atoms, 196 k-points, cell with vacuum) to 8.8 min (54 atoms, 42 k-points, cell with vacuum) on 16 vCPUs, summing to 25 min.", "r²SCAN relaxation in a fixed cell, with its SCF unconverged (27 atoms, 36 k-points, spin-polarised, cell with vacuum): 7.9 min on 16 vCPUs (AMD EPYC).", "r²SCAN relaxation in a fixed cell (27 atoms, 36 k-points, spin-polarised, cell with vacuum, 4 steps): 30 min on 32 vCPUs (Intel Xeon).", "Together these used 30 vCPU-hours.", "These runs were for 4 cuts of its faces together."]}}